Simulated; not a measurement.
{"series": "Guests put into the same voids of amorphous W₂C, in which only the guest changes", "guest": "Cu", "host": "amorphous W₂C", "what": "One extra Cu atom, put in turn into each cell's roomiest void and the roomiest that lies 4.5 Å or more from that, and the lowest way that was found out of the place in which it comes to rest. That can be the site of a host atom, which it has pushed away. These are single hops, often uphill or with neighbours moving too, and not a path across the film.", "method": "Plane-wave PAW DFT in our DFT code, in neutral cells at the host's own lattice, with a Gaussian smearing of 0.1 eV and no vibrational terms. r²SCAN relaxed the atoms to about 0.025 eV/Å, and ran climbing-image elastic bands to 0.06, at the one k-point (¼, ¼, ¼) and without the program's default test that a top has only one unstable direction. Its energies are single points with a search for lower electronic states, on a shifted 2×2×2 mesh, with a smooth cutoff centred on 510 eV, and are extrapolated to no smearing. PBEsol and RPBE have the same structures, scaled to the host's volume in that functional, with no relaxation or search of their own, so a very low barrier can come out negative. They start from r²SCAN's state, or for a foreign guest from V to Ni afresh, with a moment on it.", "search": "The learned potential PET-MAD-S 1.6 let the guest fall, up to six times, to any lower state that it found within 2 Å or behind a barrier under 0.3 eV. It then pulled it in up to 16 directions until it rested in a well 2 Å or more away, and relaxed up to six of those paths. r²SCAN ran up to four of the lowest. From r²SCAN's start, the learned potential PET-MAD then made bands to up to 32 points around the guest, and r²SCAN ran up to three of the lowest. Where r²SCAN met a lower start, both searches proposed again from there, for up to six rounds in all. r²SCAN's lowest band from the last start that moves the guest 1.8 Å or more is given, with any that ends in a well preferred. In 2 of the voids a like guest's result pointed to a much lower path or site, so its path, or its whole structure with this guest in its place, was tried too, with more rounds from any lower start. ", "definitions": "The solution energy is the cell's with the guest, less the host's and that of an atom of the guest's element. Where the host relaxed to a lower state once the guest was taken out, that state is the reference (host_settled_by_eV). The barrier is the path's top over its start, and the top over the element is the sum of those two. Any settling of the glass along the path counts in its top and end. An element's reference is its crystal, relaxed in each functional: face-centred cubic Cu. A rate is (kT/h) exp(−barrier/kT), with that prefactor assumed, for a guest that is already at the start. It ignores the hop back, and so is no rate of diffusion. Neighbours lie within 0.45 Å of the sum of the two covalent radii. Charges and volumes are Bader's, and are null where the program warned of unstable basins at or beside the guest, and for Be, whose charges proved erratic. Moments are Hirshfeld's, and in a host that is otherwise no magnet a small one on the cell alone may be an artefact. atoms_near lists those within 3.6 Å of the guest, by their x, y and z from it in Å. band is at the one k-point, and gives each image's distance of the guest from its start in Å, and its energy in eV. Of the other bands, an unfinished one was usually stopped as too high, so its top is no saddle, and one to no well ends under 0.05 eV below its top. band's_warnings are the program's own codes. estimated_change_at_a_relaxed_volume_eV comes from the pressures and the bulk modulus, and isn't included in any value.", "lab_check": "This missed its check. It rests on three loose measurements of Cu's activation energy, with a mark of 25% on average. The last probably includes the energy of solution, and our mean top over the element is 58% under it. We found no value that we could use for amorphous Ta–N, Ta–Si–N, Ti–Si–N, W–N or a carbide. In 32 scored cases in metallic glasses the same barrier was on average 53% off, and too low in all. So these single hops' barriers and rates shouldn't be taken for those of long-range diffusion. No solution energy was checked.", "known_errors": "Sites differ, so in nitrides and carbides a case's mean solution energy has a standard error of about 0.24 eV (34% of its typical size), and its mean barrier one of 0.23 eV (18%). In other hosts those are 0.16 eV (26%) and 0.18 eV (16%). A missed path leaves a barrier too high, and a missed site leaves a solution energy too high and usually its barrier too low. A settling of the glass that no run exposed counts as binding, and leaves a solution energy too low. The later rounds of the search lowered the first round's top by over 0.1 eV in 161 of 791 voids. In 5% of hops the motion across the top is chiefly the host's, so the barrier of the guest's own step may differ. In 15 cases, a search twice as hard from another seed moved 90 solution energies by a mean of 0.24 eV (31% of their mean size): 22 down and 14 up by over 0.1 eV, and at worst by 2.0. It moved 88 barriers by a mean of 0.29 eV (22% of their mean size): 22 down and 24 up by over 0.1 eV, and at worst by 2.5. It moved those 15 cases' mean barriers by a mean of 0.16 eV (12% of their mean size). Going from the one k-point to the mesh moved 1309 barriers of voids and vacancies by a mean of 0.05 eV (5% of their mean size), and a 3×3×3 mesh then moved 16 voids' barriers by a mean of 0.02 eV (1% of their mean size). VASP's r²SCAN, on the same structures, differed from 23 barriers by a mean of 0.005 eV (0.5% of their mean size). The test of a top's order left 13 voids' barriers unchanged, 12 of them in metallic glasses. Three more, in trial cells of nitrides, gave no comparison, as the repeat found a lower start. No larger cell was tried.", "the_host": {"cells": "3 periodic cells with no surface, chosen from four or five for a low energy and no strong Bragg peak, though so small a cell can be partly ordered or demixed. Learned potentials quenched them from the melt (NEP89, under 1 GPa, at about 200 and 800 K/ps). The learned PET-MAD-S 1.6 annealed each briefly and kept whichever of 510 or more local disturbances, swaps of unlike atoms among them, lowered it, and r²SCAN relaxed it to about zero stress. Such a glass can still settle further, and a deposited film can be more porous, less pure or crystalline.", "atoms_in_a_cell": {"C": 36, "W": 72}, "in_r²SCAN_without_spin": {"density_g_cm3": 16.52, "one_cell's_rough_bulk_modulus_GPa": 310, "states_at_the_Fermi_level_per_eV_and_atom": 0.44, "mean_Bader_charges_e": {"C": -1.6, "W": 0.8}}}, "over_the_voids": {"solution_energy_eV": {"count": 6, "mean": {"PBEsol": 0.63, "RPBE": 0.9}, "r²SCAN's_range": [0.09, 1.28], "r²SCAN's_standard_error": 0.17, "methods'_agreement_beyond_0.05_eV": {"on_each_member's_sign": {"agree": 5, "disagree": 1}, "on_each_pair's_order": {"agree": 13, "disagree": 0, "too_close_to_tell": 2}}}, "barrier_eV": {"count": 6, "mean": {"r²SCAN": 1.7, "PBEsol": 1.81, "RPBE": 1.58}, "r²SCAN's_range": [2.75], "r²SCAN's_standard_error": 0.29, "methods'_agreement_beyond_0.05_eV": {"on_each_member's_sign": {"agree": 6, "disagree": 0}, "on_each_pair's_order": {"agree": 14, "disagree": 1}}}, "top_over_the_element_eV": {"count": 6, "mean": {"r²SCAN": 2.53, "PBEsol": 2.43, "RPBE": 2.49}, "r²SCAN's_range": [3.09], "r²SCAN's_standard_error": 0.25, "methods'_agreement_beyond_0.05_eV": {"on_each_member's_sign": {"agree": 6, "disagree": 0}, "on_each_pair's_order": {"agree": 13, "disagree": 1, "too_close_to_tell": 1}}}}, "voids": [{"cell": 1, "doubts": ["Some of these results are doubtful; see the notes after them."], "solution_energy_eV": {"r²SCAN": 1.28, "PBEsol": 1.06, "RPBE": 1.31}, "end_over_start_eV": {"PBEsol": 1.58, "RPBE": 1.44}, "log10_of_the_hop's_rate_per_s": {"100 °C": {"r²SCAN": -7.8, "PBEsol": -10.9, "RPBE": -6.9, "spread": 4.0}, "400 °C": {"r²SCAN": 1.7, "PBEsol": 0.0, "RPBE": 2.1, "spread": 2.1}}, "host_settled_by_eV": {"r²SCAN": 0.73}, "in_r²SCAN": {"start's_distance_from_the_void_Å": 0.6, "at_the_start": {"neighbours": {"C": {"count": 1, "shortest_Å": 2.01, "mean_Å": 2.01}, "W": {"count": 10, "shortest_Å": 2.37, "mean_Å": 2.73}}, "charge_e": -0.23, "volume_Å³": 10.8, "moment_μB": 0.0}, "host_atoms_displaced_over_1_Å_at_the_start": {}, "rise_in_the_cell's_pressure_on_insertion_GPa": 1.67, "estimated_change_at_a_relaxed_volume_eV": {"solution_energy": -0.04, "barrier": -0.06}, "at_the_top": {"neighbours": {"C": {"count": 3, "shortest_Å": 1.9, "mean_Å": 1.97}, "W": {"count": 7, "shortest_Å": 2.46, "mean_Å": 2.66}}, "charge_e": 0.18, "volume_Å³": 9.8, "moment_μB": 0.0, "atoms_near": "C -0.01 0.05 1.90; C 0.17 -1.24 -1.50; C -0.04 1.95 -0.65; W -1.83 1.09 -1.24; W 0.49 -2.43 0.26; W 1.93 0.78 1.45; W -0.93 1.98 1.41; W 2.16 -0.53 -1.41; W -1.90 -1.75 -1.17; C 2.76 1.21 -0.45; W -1.91 -0.81 2.28; C -1.14 -2.70 1.40; C -3.22 -0.16 -0.48; W -0.30 -0.49 -3.39; W 0.56 2.29 -2.64"}, "moving_most_across_the_top": "C, 3.3 Å from the guest", "at_the_end": {"neighbours": {"C": {"count": 3, "shortest_Å": 1.9, "mean_Å": 1.97}, "W": {"count": 7, "shortest_Å": 2.45, "mean_Å": 2.64}}, "charge_e": 0.15, "volume_Å³": 9.7, "moment_μB": 0.0}, "jump_Å": 2.64, "neighbours_left_behind": 7, "other_atoms_that_moved_over_1_Å": ["C 1.5", "W 1.4", "C 1.3", "W 1.1"], "band": [[0.0, 0.0], [0.2, 0.19], [0.4, 0.66], [0.4, 1.1], [1.2, 1.32], [1.7, 1.18], [1.8, 1.17], [2.1, 1.23], [2.5, 1.34], [2.6], [2.6, 1.62]], "other_bands'_tops_eV": ["2.28", "2.47 (to no well)", "2.81 (unfinished)", "2.81 (unfinished)", "2.81 (unfinished)"], "moved_with_spin": false, "rise_in_the_cell's_pressure_from_start_to_top_GPa": 1.01}, "notes_on_the_results": {"doubts": ["The motion across the top is chiefly that of other atoms, so the barrier of the hopping atom's own step may differ.", "The host settled by 0.7 eV around this guest, so its cell is no longer quite the one that other guests met."]}}, {"cell": 1, "doubts": ["Some of these results are doubtful; see the notes after them."], "solution_energy_eV": {"r²SCAN": 0.97, "PBEsol": 0.7, "RPBE": 1.03}, "barrier_eV": {"r²SCAN": 2.0, "PBEsol": 2.23, "RPBE": 1.83}, "top_over_the_element_eV": {"r²SCAN": 2.97, "PBEsol": 2.94, "RPBE": 2.86}, "end_over_start_eV": {"r²SCAN": 1.78, "PBEsol": 2.06, "RPBE": 1.67}, "log10_of_the_hop's_rate_per_s": {"100 °C": {"r²SCAN": -14.1, "PBEsol": -17.3, "RPBE": -11.8, "spread": 5.5}, "400 °C": {"r²SCAN": -1.8, "PBEsol": -3.6, "RPBE": -0.6, "spread": 3.0}}, "host_settled_by_eV": {"r²SCAN": 0.74}, "in_r²SCAN": {"start's_distance_from_the_void_Å": 0.3, "at_the_start": {"neighbours": {"C": {"count": 1, "shortest_Å": 1.89, "mean_Å": 1.89}, "W": {"count": 8, "shortest_Å": 2.38, "mean_Å": 2.61}}, "charge_e": -0.18, "volume_Å³": 10.9, "moment_μB": 0.0}, "host_atoms_displaced_over_1_Å_at_the_start": {"C": 1}, "rise_in_the_cell's_pressure_on_insertion_GPa": 1.38, "estimated_change_at_a_relaxed_volume_eV": {"solution_energy": -0.03, "barrier": -0.11}, "at_the_top": {"neighbours": {"C": {"count": 2, "shortest_Å": 1.91, "mean_Å": 2.02}, "W": {"count": 10, "shortest_Å": 2.56, "mean_Å": 2.99}}, "charge_e": 0.32, "volume_Å³": 10.8, "moment_μB": 0.0}, "moving_most_across_the_top": "the guest", "at_the_end": {"neighbours": {"C": {"count": 2, "shortest_Å": 1.91, "mean_Å": 1.96}, "W": {"count": 8, "shortest_Å": 2.55, "mean_Å": 2.78}}, "charge_e": 0.19, "volume_Å³": 11.0, "moment_μB": 0.0}, "jump_Å": 2.76, "neighbours_left_behind": 5, "other_atoms_that_moved_over_1_Å": ["W 1.9"], "band": [[0.0, 0.0], [0.4, 0.17], [0.9, 0.48], [1.2, 0.87], [1.5, 1.09], [1.6, 1.26], [1.6, 1.51], [1.8, 1.47], [2.0, 1.75], [2.3, 2.08], [2.8, 1.9]], "other_bands'_tops_eV": ["2.48 (unfinished)", "2.79 (unfinished)", "3.14 (unfinished)", "3.95 (unfinished)"], "moved_with_spin": false, "rise_in_the_cell's_pressure_from_start_to_top_GPa": 1.68}, "notes_on_the_results": {"doubts": ["The host settled by 0.7 eV around this guest, so its cell is no longer quite the one that other guests met."]}}, {"cell": 2, "solution_energy_eV": {"r²SCAN": 0.69, "PBEsol": 0.52, "RPBE": 0.91}, "barrier_eV": {"r²SCAN": 1.17, "PBEsol": 1.31, "RPBE": 0.98}, "top_over_the_element_eV": {"r²SCAN": 1.86, "PBEsol": 1.84, "RPBE": 1.89}, "end_over_start_eV": {"r²SCAN": 0.69, "PBEsol": 0.85, "RPBE": 0.49}, "log10_of_the_hop's_rate_per_s": {"100 °C": {"r²SCAN": -2.9, "PBEsol": -4.9, "RPBE": -0.3, "spread": 4.6}, "400 °C": {"r²SCAN": 4.4, "PBEsol": 3.3, "RPBE": 5.8, "spread": 2.5}}, "in_r²SCAN": {"start's_distance_from_the_void_Å": 0.4, "at_the_start": {"neighbours": {"C": {"count": 2, "shortest_Å": 2.03, "mean_Å": 2.05}, "W": {"count": 10, "shortest_Å": 2.45, "mean_Å": 2.77}}, "charge_e": -0.1, "volume_Å³": 10.5, "moment_μB": 0.0}, "host_atoms_displaced_over_1_Å_at_the_start": {"C": 3}, "rise_in_the_cell's_pressure_on_insertion_GPa": 0.93, "estimated_change_at_a_relaxed_volume_eV": {"solution_energy": -0.01, "barrier": -0.06}, "at_the_top": {"neighbours": {"C": {"count": 2, "shortest_Å": 1.95, "mean_Å": 1.95}, "W": {"count": 10, "shortest_Å": 2.59, "mean_Å": 2.93}}, "charge_e": 0.27, "volume_Å³": 10.9, "moment_μB": 0.0}, "moving_most_across_the_top": "W, 2.8 Å from the guest", "at_the_end": {"neighbours": {"C": {"count": 3, "shortest_Å": 2.04, "mean_Å": 2.12}, "W": {"count": 8, "shortest_Å": 2.56, "mean_Å": 2.85}}, "charge_e": 0.31, "volume_Å³": 10.6, "moment_μB": 0.0}, "jump_Å": 2.27, "neighbours_left_behind": 6, "other_atoms_that_moved_over_1_Å": ["W 2.1", "C 1.5", "C 1.1"], "band": [[0.0, 0.0], [0.1, 0.24], [0.3, 0.29], [0.9, 0.75], [1.3, 1.16], [1.5, 1.12], [1.6, 1.27], [1.8, 1.03], [2.0, 0.89], [2.2, 0.78], [2.3, 0.59]], "other_bands'_tops_eV": ["2.82", "3.05", "3.05", "0.59 (to no well)", "2.13 (to no well)", "3.24 (unfinished)", "3.95 (unfinished)"], "moved_with_spin": false, "rise_in_the_cell's_pressure_from_start_to_top_GPa": 1.41}}, {"cell": 2, "barrier_eV": {"PBEsol": 0.75, "RPBE": 0.68}, "end_over_start_eV": {"PBEsol": 0.51, "RPBE": 0.18}, "log10_of_the_hop's_rate_per_s": {"100 °C": {"r²SCAN": 2.9, "PBEsol": 2.8, "RPBE": 3.8, "spread": 1.0}, "400 °C": {"r²SCAN": 7.6, "PBEsol": 7.5, "RPBE": 8.1, "spread": 0.6}}, "in_r²SCAN": {"start's_distance_from_the_void_Å": 0.8, "at_the_start": {"neighbours": {"C": {"count": 2, "shortest_Å": 2.03, "mean_Å": 2.2}, "W": {"count": 9, "shortest_Å": 2.43, "mean_Å": 2.72}}, "charge_e": -0.18, "volume_Å³": 11.2, "moment_μB": 0.0}, "host_atoms_displaced_over_1_Å_at_the_start": {"C": 2}, "rise_in_the_cell's_pressure_on_insertion_GPa": 2.36, "estimated_change_at_a_relaxed_volume_eV": {"solution_energy": -0.07, "barrier": -0.01}, "at_the_top": {"neighbours": {"C": {"count": 2, "shortest_Å": 2.04, "mean_Å": 2.24}, "W": {"count": 8, "shortest_Å": 2.51, "mean_Å": 2.69}}, "charge_e": -0.1, "volume_Å³": 10.9, "moment_μB": 0.0, "atoms_near": "C 0.97 0.98 -1.50; C -1.99 -0.79 -1.18; W 1.62 -1.45 1.25; W 0.93 1.51 1.77; C -0.31 -2.25 1.19; W -2.03 1.41 -0.80; W -0.47 -0.07 -2.56; W -0.31 -2.41 -1.02; W -1.85 0.14 1.90; C -1.31 2.02 1.17; W 2.08 -0.74 -1.66; W 2.68 1.78 -0.66; C 2.26 -0.16 2.72; W -2.39 -2.53 0.69"}, "moving_most_across_the_top": "the guest", "at_the_end": {"neighbours": {"C": {"count": 1, "shortest_Å": 2.08, "mean_Å": 2.08}, "W": {"count": 8, "shortest_Å": 2.47, "mean_Å": 2.74}}, "charge_e": -0.23, "volume_Å³": 12.6, "moment_μB": 0.0}, "jump_Å": 2.59, "neighbours_left_behind": 7, "other_atoms_that_moved_over_1_Å": ["C 2.2", "C 1.2", "W 1.0", "C 1.0"], "band": [[0.0, 0.0], [0.2, 0.38], [0.6, 0.78], [1.2, 0.2], [1.3, 0.25], [1.3, 0.69], [1.3, 0.63], [1.4, 0.5], [1.4, 0.4], [1.6, 0.15], [2.6, 0.09]], "band's_warnings": ["neb_end_point"], "other_bands'_tops_eV": ["1.54", "1.78 (unfinished)", "2.16 (unfinished)", "2.16 (unfinished)", "2.63 (unfinished)", "2.63 (unfinished)"], "moved_with_spin": false, "rise_in_the_cell's_pressure_from_start_to_top_GPa": 0.16}}, {"cell": 3, "solution_energy_eV": {"r²SCAN": 0.09, "PBEsol": -0.07, "RPBE": 0.16}, "barrier_eV": {"r²SCAN": 2.75, "PBEsol": 2.71, "RPBE": 2.58}, "top_over_the_element_eV": {"r²SCAN": 2.84, "PBEsol": 2.64, "RPBE": 2.73}, "end_over_start_eV": {"r²SCAN": 2.43, "PBEsol": 2.39, "RPBE": 2.31}, "log10_of_the_hop's_rate_per_s": {"100 °C": {"r²SCAN": -24.2, "PBEsol": -23.7, "RPBE": -21.9, "spread": 2.3}, "400 °C": {"r²SCAN": -7.4, "PBEsol": -7.2, "RPBE": -6.2, "spread": 1.2}}, "in_r²SCAN": {"start's_distance_from_the_void_Å": 0.2, "at_the_start": {"neighbours": {"C": {"count": 2, "shortest_Å": 2.01, "mean_Å": 2.01}, "W": {"count": 9, "shortest_Å": 2.54, "mean_Å": 2.81}}, "charge_e": -0.03, "volume_Å³": 11.0, "moment_μB": 0.0}, "host_atoms_displaced_over_1_Å_at_the_start": {}, "rise_in_the_cell's_pressure_on_insertion_GPa": 1.9, "estimated_change_at_a_relaxed_volume_eV": {"solution_energy": -0.05, "barrier": -0.05}, "at_the_top": {"neighbours": {"C": {"count": 2, "shortest_Å": 1.94, "mean_Å": 2.0}, "W": {"count": 8, "shortest_Å": 2.45, "mean_Å": 2.84}}, "charge_e": 0.05, "volume_Å³": 11.6, "moment_μB": 0.0, "atoms_near": "C -1.92 -0.05 -0.28; C 0.97 -1.51 1.01; W 0.08 -0.08 2.45; W 0.85 0.31 -2.33; W 2.60 -0.21 0.40; W -1.70 1.72 -1.24; C 0.63 -1.80 -2.17; W -2.18 -1.71 0.83; W 1.27 2.71 -0.30; C 0.19 2.46 -1.99; W -1.44 -1.41 -2.45; C -1.25 0.57 -3.03; W -2.74 1.38 1.31; W 2.03 1.81 2.31"}, "moving_most_across_the_top": "the guest", "at_the_end": {"neighbours": {"C": {"count": 1, "shortest_Å": 2.13, "mean_Å": 2.13}, "W": {"count": 10, "shortest_Å": 2.44, "mean_Å": 2.83}}, "charge_e": -0.15, "volume_Å³": 11.7, "moment_μB": 0.0}, "jump_Å": 3.34, "neighbours_left_behind": 8, "other_atoms_that_moved_over_1_Å": ["W 1.7"], "band": [[0.0, 0.0], [0.3, 0.18], [0.6, 0.98], [0.8, 1.7], [1.1, 2.22], [1.5, 2.41], [2.1, 2.65], [2.4, 2.68], [2.8, 2.55], [3.3, 2.39]], "other_bands'_tops_eV": ["2.28 (to no well)", "2.28 (to no well)", "3.54 (unfinished)", "3.59 (unfinished)"], "moved_with_spin": false, "rise_in_the_cell's_pressure_from_start_to_top_GPa": 0.83}}, {"cell": 3, "doubts": ["Some of these results are doubtful; see the notes after them."], "solution_energy_eV": {"r²SCAN": 1.07, "PBEsol": 0.81, "RPBE": 1.13}, "barrier_eV": {"r²SCAN": 2.01, "PBEsol": 2.07, "RPBE": 1.97}, "top_over_the_element_eV": {"r²SCAN": 3.09, "PBEsol": 2.88, "RPBE": 3.09}, "end_over_start_eV": {"r²SCAN": 0.58, "PBEsol": 0.62, "RPBE": 0.44}, "log10_of_the_hop's_rate_per_s": {"100 °C": {"r²SCAN": -14.3, "PBEsol": -15.1, "RPBE": -13.7, "spread": 1.4}, "400 °C": {"r²SCAN": -1.9, "PBEsol": -2.4, "RPBE": -1.6, "spread": 0.8}}, "in_r²SCAN": {"start's_distance_from_the_void_Å": 0.1, "at_the_start": {"neighbours": {"C": {"count": 2, "shortest_Å": 2.39, "mean_Å": 2.45}, "W": {"count": 8, "shortest_Å": 2.4, "mean_Å": 2.54}}, "charge_e": -0.39, "volume_Å³": 10.8, "moment_μB": 0.0, "atoms_near": "C -2.20 -0.12 0.94; W -2.00 -0.93 -0.93; W 2.30 -0.61 0.30; C -0.36 1.39 2.06; W 1.27 1.97 0.94; W 0.53 -0.67 2.41; W -1.71 1.88 0.40; W 0.45 -0.78 -2.41; W -0.21 1.89 -1.80; W 0.11 -2.69 -0.15; C -1.50 0.22 -2.57; C 2.50 -0.73 -1.79; C 0.02 -2.68 2.04; W -2.00 -2.11 1.80; W 2.52 1.29 -2.08; C -2.11 -2.88 -0.16"}, "host_atoms_displaced_over_1_Å_at_the_start": {}, "rise_in_the_cell's_pressure_on_insertion_GPa": 1.39, "estimated_change_at_a_relaxed_volume_eV": {"solution_energy": -0.03, "barrier": 0.01}, "at_the_top": {"neighbours": {"C": {"count": 2, "shortest_Å": 1.98, "mean_Å": 2.23}, "W": {"count": 9, "shortest_Å": 2.52, "mean_Å": 2.74}}, "charge_e": -0.07, "volume_Å³": 10.9, "moment_μB": 0.0, "atoms_near": "C -1.75 0.22 0.91; C -1.04 0.39 -2.21; W 0.90 -0.47 -2.31; W -1.27 2.21 0.55; W 0.58 -2.54 -0.11; W 0.92 -0.43 2.46; W 2.61 -0.38 0.38; W 0.28 2.16 -1.62; C 0.05 1.62 2.20; W 1.65 2.09 0.98; W -1.67 -1.74 1.50; C -1.61 -2.35 -0.40; C 0.36 -2.40 2.05; W -2.72 -0.87 -1.51; C 2.97 -0.52 -1.68"}, "moving_most_across_the_top": "W, 3.2 Å from the guest", "at_the_end": {"neighbours": {"C": {"count": 3, "shortest_Å": 1.94, "mean_Å": 2.11}, "W": {"count": 10, "shortest_Å": 2.54, "mean_Å": 2.86}}, "charge_e": 0.27, "volume_Å³": 10.3, "moment_μB": 0.0}, "jump_Å": 2.4, "neighbours_left_behind": 5, "other_atoms_that_moved_over_1_Å": ["W 2.8", "C 1.6", "W 1.4", "C 1.3", "C 1.1"], "band": [[0.0, 0.0], [0.1, 0.39], [0.4, 1.79], [0.5, 2.02], [0.5, 1.9], [0.6, 1.74], [1.5, 1.57], [1.6, 1.33], [1.6, 0.99], [1.4, 0.81], [2.4, 0.84]], "band's_warnings": ["neb_end_point"], "other_bands'_tops_eV": ["2.09", "2.09", "2.42 (unfinished)", "2.56 (unfinished)", "2.67 (unfinished)"], "moved_with_spin": false, "rise_in_the_cell's_pressure_from_start_to_top_GPa": -0.26}, "notes_on_the_results": {"doubts": ["The motion across the top is chiefly that of other atoms, so the barrier of the hopping atom's own step may differ."]}}], "run_times": ["a search for paths on the learned potential PET-MAD-S 1.6 (109 atoms): 2,717 s on 16 vCPUs (Intel Xeon).", "r²SCAN relaxations and elastic bands in our DFT code, for a guest in a void, 13 runs (109 atoms): 48 to 142 s each on one H200.", "searches for saddles and their ends with the learned potential PET-MAD, and not DFT, 6 runs (109 atoms): 1,874 to 3,550 s each on 16 vCPUs (AMD EPYC, Intel Xeon).", "a search for paths on the learned potential PET-MAD-S 1.6 (109 atoms): 1,491 s on 4 vCPUs (Intel Xeon).", "searches for lower electronic states, and single points in r²SCAN, PBEsol and RPBE, in our DFT code, 9 runs (108 to 109 atoms): 27 to 89 s each on one H200.", "r²SCAN relaxations and elastic bands in our DFT code, for a guest in a void, 3 runs (109 atoms): 26 to 38 s each on one H100.", "searches for lower electronic states, and single points in r²SCAN, PBEsol and RPBE, in our DFT code, 2 runs (109 atoms): 77 to 79 s each on one H100.", "r²SCAN relaxation of an element's crystal in our DFT code (1 atoms): 9 s on 8 vCPUs (AMD EPYC).", "PBEsol relaxation of an element's crystal in our DFT code (1 atoms): 7 s on 8 vCPUs (AMD EPYC).", "RPBE relaxation of an element's crystal in our DFT code (1 atoms): 8 s on 8 vCPUs (AMD EPYC)."]}